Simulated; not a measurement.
{"formula": "KMg4(PO4)3", "space_group": "Pnnm", "property": "relaxed structure and formation energy", "method": {"name": "r²SCAN", "program": "dft", "known_error": "On oxides and halides in our tests, it missed measured formation enthalpies by 0.07 eV per atom and volumes by 1% on average. Its competing phases and elements may have used any of our builds. Put on one zero, their energies agreed within 0.13 meV per atom in nine of ten, but about one magnetic run in fifty ended in another state."}, "notes": ["A learned potential took the relaxation's first steps, and DFT finished it. No distortion of lower symmetry was looked for, except any that an order of spins or orbitals brings, so the crystal may be unstable against one.", "The hull is built from a list of measured and predicted phases of these elements, in the same method. Most of those were relaxed by a learned potential and then loosely by DFT, which in a few left the potential's cell as it was.", "A label such as Mg1 counts that element's sites, in the structure's order.", "The formation energy is relative to bcc K, hcp Mg, black P (measured enthalpies usually start from red P or else from white P, which lies higher) and O₂ molecules.", "Our list of phases has no other structure of this formula, so none was compared.", "The gap in r²SCAN is typically 20 to 30% too narrow, by our tests."], "values": {"formation_energy_eV_per_atom": -2.818, "energy_above_hull_meV_per_atom": 0, "cohesive_energy_eV_per_atom": 5.41, "band_gap_eV": 5.89, "gap_is_direct": true, "least_direct_gap_eV": 5.89, "density_g_per_cm3": 2.9, "volume_Å3_per_atom": 12.05, "magnetic_order": "none", "dimensions_of_bonding": 3, "is_polar": false, "nearest_neighbours_Å": {"P–O": 1.51, "Mg–O": 1.94, "K–O": 2.75}, "neighbours": {"K": "8 O at 2.75 to 3.14 Å [2 more O at 3.60 Å]", "Mg1": "5 O at 1.96 to 2.12 Å [MgO₅ trigonal bipyramid]", "Mg2 and Mg3": "6 O at 1.94 to 2.37 Å [MgO₆ octahedron, uneven bonds, angles 64 to 120°]", "P1, P2 and P3": "4 O at 1.51 to 1.59 Å", "O1 and O5": "1 P at 1.57 to 1.59 Å and 3 Mg at 2.09 to 2.14 Å", "O2, O3 and O6": "1 P at 1.54 to 1.55 Å and 2 Mg at 2.00 to 2.05 Å", "O4": "1 P at 1.51 Å, 1 Mg at 1.94 Å and 2 K at 3.14 Å", "O7": "1 P at 1.51 Å, 1 Mg at 1.96 Å and 1 K at 2.75 Å", "O8": "1 P at 1.53 Å, 2 Mg at 2.08 and 2.37 Å and 1 K at 2.89 Å", "O9": "1 P at 1.55 Å, 2 Mg at 2.05 and 2.29 Å and 1 K at 2.80 Å"}, "shortest_distances_of_other_pairs_Å": {"Mg–Mg": 3.03, "K–P": 3.25, "K–Mg": 3.93, "K–K": 3.96}, "lowest_mixture_of_other_formulas": [{"formula": "Mg3(PO4)2", "space_group": "P2_1/c", "share_of_atoms": 0.65, "formation_energy_eV_per_atom": -2.855, "structure_is_from": "the Materials Project"}, {"formula": "KMgPO4", "space_group": "P2_1/c", "share_of_atoms": 0.35, "formation_energy_eV_per_atom": -2.721, "structure_is_from": "the Materials Project"}], "energy_above_that_mixture_meV_per_atom": -9}, "measured": ["Measured: density 2.898 g/cm³ (orthorhombic, X-ray density)."], "structure": {"cell": {"a": 9.554, "b": 16.392, "c": 6.153}, "sites": [["K", "4g", 0.1979, 0.0358, 0], ["Mg", "4g", 0.0374, 0.5913, 0], ["Mg", "4g", 0.4814, 0.6423, 0], ["Mg", "8h", 0.25, 0.798, 0.2463], ["P", "4g", 0.0436, 0.2222, 0], ["P", "4g", 0.2919, 0.4635, 0], ["P", "4g", 0.4538, 0.166, 0], ["O", "4g", 0.1068, 0.3107, 0], ["O", "4g", 0.1172, 0.7728, 0], ["O", "4g", 0.1329, 0.4791, 0], ["O", "4g", 0.3631, 0.5458, 0], ["O", "4g", 0.3832, 0.2541, 0], ["O", "4g", 0.385, 0.821, 0], ["O", "8h", 0.0924, 0.6214, 0.2968], ["O", "8h", 0.101, 0.1834, 0.2076], ["O", "8h", 0.1629, 0.9104, 0.3028]], "relaxed_in": "r²SCAN", "before_relaxation": {"source": "a calculated one from the Materials Project", "space_group": "Pnnm", "cell": {"a": 9.676, "b": 16.562, "c": 6.234}, "sites": [["K", "4g", 0.2008, 0.0348, 0], ["Mg", "4g", 0.0365, 0.5919, 0], ["Mg", "4g", 0.4807, 0.6419, 0], ["Mg", "8h", 0.249, 0.7982, 0.2468], ["P", "4g", 0.0438, 0.2212, 0], ["P", "4g", 0.291, 0.4638, 0], ["P", "4g", 0.4556, 0.1664, 0], ["O", "4g", 0.1075, 0.3095, 0], ["O", "4g", 0.1165, 0.7733, 0], ["O", "4g", 0.1326, 0.4794, 0], ["O", "4g", 0.3617, 0.5459, 0], ["O", "4g", 0.3844, 0.2542, 0], ["O", "4g", 0.3838, 0.82, 0], ["O", "8h", 0.09, 0.6217, 0.2978], ["O", "8h", 0.1003, 0.1822, 0.2067], ["O", "8h", 0.164, 0.9109, 0.3035]]}}, "notes_on_the_results": {"notes": ["Through its 5 O, Mg1 shares an edge with 1 Mg, and corners with 2 Mg (Mg–O–Mg 120°) and 5 P. Through its 6 O, Mg2 shares edges with 2 Mg and 1 P, and corners with 2 Mg (Mg–O–Mg 112°) and 4 P. Through its 6 O, Mg3 shares edges with 3 Mg and 1 P, and corners with 2 Mg (Mg–O–Mg 112 to 120°) and 4 P. Through its 4 O, P1 shares edges with 2 Mg, and corners with 5 Mg. Through its 4 O, P2 shares an edge with 1 Mg, and corners with 5 Mg. Through its 4 O, P3 shares corners with 7 Mg. That count leaves out K.", "The relaxed crystal is itself among the listed phases, one from the Materials Project, and the Materials Project or the COD lists a sample in its space group.", "No moments survive from a start with parallel spins.", "The band gap is direct, at Γ."]}, "run_times": {"relaxation_and_ground_state": ["The learned potential PET-MAD, first guess at the structure, which DFT may not use (80 atoms): 35 s on 4 vCPUs (AMD EPYC).", "r²SCAN single point, 2 runs (80 atoms): 60 s (12 k-points, spin-polarised) and 2.2 min (40 k-points) on 4 vCPUs.", "r²SCAN relaxation (80 atoms, 12 k-points, 6 steps): 21 s on 16 vCPUs (AMD EPYC).", "r²SCAN single point with band energies (80 atoms, 12 k-points, bands at 39 k-points): 97 s on 16 vCPUs (Intel Xeon).", "r²SCAN single point with band energies (80 atoms, 12 k-points, bands at 8 k-points): 3 s on one H100 GPU.", "Together these used 47 vCPU-minutes and 3 s of an H100."]}}